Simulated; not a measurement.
{"formula": "Br", "space_group": "Cmce", "property": "effective masses", "method": {"name": "r²SCAN+rVV10 without spin–orbit coupling or phonons, as the bare bands' conductivity masses, averaged over each edge's carriers at 300 K", "program": "The DFT code and BoltzTraP2 26.3.1", "known_error": "We have no test on crystals of molecules, whose masses depend strongly on the functional, and whose real carriers often hop as small polarons."}, "notes": ["A carrier's mass is the harmonic mean over directions.", "The distance to the next band is the least at one k-point, among the states within 0.1 eV of the edge.", "Coordinates of k are in the reciprocal axes of the conventional cell."], "caution": "Some of these results are doubtful; see the notes after them.", "structure": {"cell": {"a": 6.752, "b": 4.168, "c": 8.669}, "sites": [["Br", "8f", 0, 0.1454, 0.1167]], "relaxed_in": "r²SCAN+rVV10", "starting_structure": "a measured one from the Crystallography Open Database"}, "values": {"electron_mass_mₑ": 2.3, "electron_masses_by_direction_mₑ": {"along c": 1.2, "along b": 2.2, "along a": 24}, "electron_density_of_states_mass_mₑ": 6.6, "effective_density_of_conduction_states_at_300_K_per_cm3": 4.3e+20, "conduction_bottom_at": "zone-boundary point k = (1, 0, 0)", "distance_to_the_next_conduction_band_eV": 0.45, "hole_mass_mₑ": 1.6, "hole_masses_by_direction_mₑ": {"along b": 1.2, "along c": 1.2, "along a": 3.7}, "hole_density_of_states_mass_mₑ": 2.8, "effective_density_of_valence_states_at_300_K_per_cm3": 1.2e+20, "valence_top_at": "Γ", "distance_to_the_next_valence_band_eV": 0.0}, "ground_state": {"method": "r²SCAN+rVV10", "program": "dft", "energy_above_hull_meV_per_atom": 0, "magnetic_order": "none"}, "notes_on_the_results": {"notes": ["HSE06 puts the conduction bottom near k = (0, 0.05, 0), so the electrons' masses may differ from these.", "HSE06 puts the valence top at zone-boundary point k = (0.5, 0.5, 0.5), so the holes' masses may differ from these.", "The remaining notes are on the crystal's structure and ground state.", "Its volume ends 5% smaller and its cell's b ends 7% shorter than in the measured structure from which it began. The calculation leaves out thermal and zero-point expansion.", "Learned potentials relaxed some other structures of this formula and put them higher, and DFT didn't calculate them, so one may still be lower.", "In our tests on crystals of molecules, so narrow a gap in r²SCAN+rVV10 was typically 25 to 40% narrower than HSE06's, which may itself be too narrow."]}, "run_times": {"this_property": ["r²SCAN+rVV10 single point with band energies, 4 runs (4 atoms, 108 k-points): from 5 s (bands at 1 k-point) to 11 s (bands at 286 k-points) on 4 vCPUs (AMD EPYC), summing to 32 s.", "r²SCAN+rVV10 single point with band energies, 2 runs (4 atoms, 108 k-points, bands at 320 k-points): 5 to 6 s each on 16 vCPUs (AMD EPYC).", "BoltzTraP2, band interpolation and Boltzmann transport (4 atoms, 6 bands, 603 irreducible k-points): 9 s on 4 vCPUs (AMD EPYC).", "Together these used 5.7 vCPU-minutes."]}}